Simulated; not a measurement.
{"formula": "AgZn7Ga4", "space_group": "P-3m1", "property": "optical response and colour of a metal", "method": {"name": "r²SCAN", "program": "dft", "known_error": "In our tests on 21 metals, its reflectance near 633 nm missed the measured one by 4 percentage points in the median, but by 19 to 28 in copper, TiN and AuAl₂, and in an earlier test by 38 in VN."}, "notes": ["The spectrum is that of independent particles, without local fields or spin–orbit coupling. The free electrons' damping isn't calculated, but taken as 0.1 eV. The transitions between bands are smeared by 0.1 eV, and their lifetimes, which would smooth peaks and dips, are left out.", "A reflectance is a flat surface's at normal incidence, and the colour is that of its mirror reflection in daylight. They and ε are means over polarisations. The film is free-standing and has that mean ε, and the sunlight is AM1.5G. The sphere is far smaller than the wavelength, and a value for a range is a mean over photon energy.", "The lowest plasmon is taken as the first energy at which ε₁ rises through zero with an ε₂ under 2, or under 5 if that zero is sharp. The strongest peak of energy loss can lie far higher. Over 8 eV ε₁ often grazes zero, so the plasmon can be many eV wide, and another zero could have counted. Its energy hasn't been tested against measurement."], "values": {"unscreened_plasma_energy_of_free_electrons_eV": 8.55, "least_unscreened_plasma_energy_over_polarisations_eV": 6.4, "polarisation_of_plasmon_and_onset": "across c", "lowest_plasmon_eV": 12.39, "interband_onset_eV": null, "reflectance_percent": {"450 nm": 83, "550 nm": 85, "633 nm": 86, "650 nm": 86}, "permittivity_at_633_nm": {"ε1": -37, "ε2": 24}, "interband_ε2": {"0.5 eV": 157, "0.75 eV": 117, "1 eV": 65, "1.25 eV": 36, "1.5 eV": 34, "2 eV": 22, "3 eV": 10, "5 eV": 1.9}, "plasmonic_quality_−ε1/ε2_at_633_nm": 1.6, "colour_CIELAB": {"L*": 94, "a*": 1, "b*": 1, "C*": 1}, "sunlight_absorbed_by_an_opaque_piece_percent": 14, "daylight_through_a_10_nm_film_percent": 12, "width_of_hyperbolic_range_eV": 0.0, "absorption_of_a_small_sphere_in_water_um2_per_um3": {"400 to 700 nm": 4.9, "700 to 1350 nm": 1.3}, "mean_interband_ε2_from_800_to_2500_nm": 74}, "structure": {"cell": {"a": 2.946, "c": 25.066}, "sites": [["Ag", "1a", 0, 0, 0], ["Zn", "1b", 0, 0, 0.5], ["Zn", "2c", 0, 0, 0.2545], ["Zn", "2d", "1/3", "2/3", 0.0853], ["Zn", "2d", "1/3", "2/3", 0.3343], ["Ga", "2d", "1/3", "2/3", 0.5825], ["Ga", "2d", "1/3", "2/3", 0.83]], "relaxed_in": "r²SCAN", "starting_structure": "a calculated one from the Alexandria database"}, "ground_state": {"method": "r²SCAN", "program": "dft", "energy_above_hull_meV_per_atom": 75, "magnetic_order": "none"}, "notes_on_the_results": {"notes": ["The free electrons' plasma energy is 8.55 eV (9.4 across c and 6.4 along c). The plasmon is given for light polarised across c, where the crystal conducts best. With the transitions between bands, the lowest plasmon lies at 12.39 eV, where that polarisation's ε₁ rises through zero and ε₂, with the free electrons' part, is 0.63.", "For light polarised across c, the ε₂ of the transitions between bands is already over 1 at 0.3 eV, the lowest energy that is looked at, so no onset is given. A clear window, in which it stays under 1 just above the plasmon, is looked for only where the plasmon lies under 5 eV.", "At 633 nm, by axis, ε is −44 + 14i across c and −24 + 44i along c. Depending on the polarisation, it reflects 92% across c and 75% along c, a contrast of 17 points.", "The absorption of a small sphere of it in water has no strong, clear peak between 0.5 and 5 eV, but rises to 55 μm² per μm³ by 5 eV. The sphere's plasmon needs ε₁ near −3.5 and a small ε₂.", "From 1.39 eV to 1.54 eV, ε₁ is negative for one polarisation and positive for another. But to count as hyperbolic it has to be larger in size than ε₂ in both, and no such range is 0.05 eV wide. Within that stretch it comes nearest at 1.44 eV, where ε is −80 + 30i across c and 6.0 + 44i along c."]}, "run_times": {"this_property": ["r²SCAN single point with independent-particle optics (12 atoms, 441 k-points, 139 bands, k·p interpolation between the k-points): 2.3 min on 4 vCPUs (AMD EPYC)."]}}